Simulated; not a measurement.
{"formula": "LaYO2Te", "space_group": "I4mm", "property": "dielectric response", "method": {"name": "r²SCAN perturbation theory, at 0 K", "program": "dft", "known_error": "In our tests against measurements, in r²SCAN, electronic permittivities of main-group and closed-shell compounds were typically 4% too high (65 crystals), and static ones from 20 to 40 were 16% off (20, mostly measured at room temperature)."}, "notes": ["The indices and the reflectance, at normal incidence, hold well below the gap and above the vibrations, and the polarisability is by Clausius and Mossotti's relation. A single permittivity is a mean over directions, and the single index and the reflectance follow from the mean electronic permittivity. The principal indices are listed lowest first, and the birefringence is their spread.", "Tensors have x along a and y in the plane of a and b, and a Born tensor is that of the atom at its site's listed position, with a row for each direction of the field.", "The listed frequencies are harmonic, at Γ and transverse, with each degenerate set given once. Stability away from Γ wasn't calculated.", "The static permittivity is for a cell that keeps its shape, so it leaves out any part from a piezoelectric strain.", "The values leave out spin–orbit coupling.", "The remaining notes are on the crystal's structure and ground state.", "The gap in r²SCAN is typically 20 to 30% too narrow, by our tests."], "caution": "Some of these results are doubtful; see the notes after them.", "values": {"static_permittivity": 22.1, "electronic_permittivity": 6.3, "ionic_permittivity": 15.8, "refractive_index": 2.51, "principal_refractive_indices": [2.345, 2.589, 2.589], "birefringence": 0.244, "reflectance_below_the_gap": 0.185, "electronic_polarisability_Å3_per_formula_unit": 15.9, "static_permittivity_tensor": [[25.6, 0, 0], [0, 25.6, 0], [0, 0, 15.2]], "electronic_permittivity_tensor": [[6.7, 0, 0], [0, 6.7, 0], [0, 0, 5.5]], "born_charges_e": [{"site": "La", "mean": 4.27, "tensor": [[4.4, 0, 0], [0, 4.4, 0], [0, 0, 4.02]]}, {"site": "Y", "mean": 4.27, "tensor": [[4.46, 0, 0], [0, 4.46, 0], [0, 0, 3.89]]}, {"site": "O", "mean": -3.01, "tensor": [[-3.12, 0, 0], [0, -2.93, 0], [0, 0, -2.98]]}, {"site": "Te", "mean": -2.52, "tensor": [[-2.8, 0, 0], [0, -2.8, 0], [0, 0, -1.95]]}], "infrared_active_frequencies_cm-1": [69, 103, 138, 223, 327, 423, 464], "permittivity_that_each_adds": [8.32, 2.1, 0.0, 0.0, 4.25, 1.13, 0.0], "other_optical_frequencies_cm-1": [326], "highest_polar_longitudinal_frequency_cm-1": 543}, "structure": {"cell": {"a": 4.024, "c": 12.85}, "sites": [["La", "2a", 0, 0, 0], ["Y", "2a", 0, 0, 0.3224], ["O", "4b", 0, 0.5, 0.4023], ["Te", "2a", 0, 0, 0.6629]], "relaxed_in": "r²SCAN", "starting_structure": "a calculated one from the Alexandria database"}, "ground_state": {"method": "r²SCAN", "program": "dft", "energy_above_hull_meV_per_atom": 21, "magnetic_order": "none"}, "notes_on_the_results": {"notes": ["The k-mesh may be coarse for the vibrations. It wasn't refined further, since a small error in their forces would change the static permittivity by under 4%.", "Of the 15.8 that the ions add to the mean permittivity, 8.32 comes from the vibration at 69 cm⁻¹ (kinetic energy 67% Te, 16% Y and 14% La), 4.25 from that at 327 cm⁻¹ (88% O) and 2.10 from that at 103 cm⁻¹ (66% Te, 20% La and 14% Y). The polar vibrations' mean frequency, weighted by what each adds and taken over inverse squares, is 89 cm⁻¹.", "The lowest optical vibration's kinetic energy is 67% Te, 16% Y and 14% La, and the highest one's 100% O."]}, "run_times": {"this_property": ["r²SCAN DFPT Γ-point phonons, permittivity and Born charges with their ground state (5 atoms, 147 k-points, further k-points of its own for the field's response): 41 s on 4 vCPUs (AMD EPYC)."]}}